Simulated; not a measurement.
{"formula": "Y3PdTe2", "space_group": "C2/m", "property": "optical response and colour of a metal", "method": {"name": "r²SCAN+rVV10", "program": "dft", "known_error": "In our tests on 21 metals, its reflectance near 633 nm missed the measured one by 4 percentage points in the median, but by 19 to 28 in copper, TiN and AuAl₂, and in an earlier test by 38 in VN."}, "notes": ["The spectrum is that of independent particles, without local fields or spin–orbit coupling. The free electrons' damping isn't calculated, but taken as 0.1 eV. The transitions between bands are smeared by 0.1 eV, and their lifetimes, which would smooth peaks and dips, are left out.", "A reflectance is a flat surface's at normal incidence, and the colour is that of its mirror reflection in daylight. They and ε are means over polarisations. The film is free-standing and has that mean ε, and the sunlight is AM1.5G. The sphere is far smaller than the wavelength, and a value for a range is a mean over photon energy. The dip is the lowest clear local minimum from 390 to 750 nm, and its place is only rough.", "The lowest plasmon is taken as the first energy at which ε₁ rises through zero with an ε₂ under 2, or under 5 if that zero is sharp. The strongest peak of energy loss can lie far higher. Over 8 eV ε₁ often grazes zero, so the plasmon can be many eV wide, and another zero could have counted. Its energy hasn't been tested against measurement."], "values": {"unscreened_plasma_energy_of_free_electrons_eV": 2.01, "least_unscreened_plasma_energy_over_polarisations_eV": 1.85, "polarisation_of_plasmon_and_onset": "in the direction in which the crystal conducts best", "lowest_plasmon_eV": 14.38, "interband_onset_eV": null, "reflectance_percent": {"450 nm": 34, "550 nm": 27, "633 nm": 25, "650 nm": 24}, "permittivity_at_633_nm": {"ε1": 4.9, "ε2": 5.3}, "dip_in_reflectance": {"wavelength_nm": 710, "reflectance_percent": 22}, "interband_ε2": {"0.5 eV": 54, "0.75 eV": 29, "1 eV": 15, "1.25 eV": 7.8, "1.5 eV": 5.0, "2 eV": 5.3, "3 eV": 8.6, "5 eV": 11}, "colour_CIELAB": {"L*": 59, "a*": -1, "b*": -9, "C*": 9}, "sunlight_absorbed_by_an_opaque_piece_percent": 59, "daylight_through_a_10_nm_film_percent": 55, "width_of_hyperbolic_range_eV": 0.0, "absorption_of_a_small_sphere_in_water_um2_per_um3": {"400 to 700 nm": 13, "700 to 1350 nm": 15}, "mean_interband_ε2_from_800_to_2500_nm": 19}, "structure": {"cell": {"a": 7.264, "b": 12.643, "c": 7.643, "beta": 108.78}, "sites": [["Y", "4i", 0.2852, 0, 0.7799], ["Y", "8j", 0.2448, 0.3217, 0.7732], ["Pd", "4g", 0, 0.3302, 0], ["Te", "2a", 0, 0, 0], ["Te", "2d", 0, 0.5, 0.5], ["Te", "4h", 0, 0.1569, 0.5]], "relaxed_in": "r²SCAN+rVV10", "starting_structure": "a calculated one from the Alexandria database"}, "ground_state": {"method": "r²SCAN+rVV10", "program": "dft", "energy_above_hull_meV_per_atom": 44, "magnetic_order": "none"}, "notes_on_the_results": {"notes": ["The free electrons' plasma energy is 2.01 eV (2.2 at 42° from c, 2.0 at 23° from a and 1.8 along b). The plasmon is given for light polarised in the direction in which the crystal conducts best. That polarisation's ε₁ first rises through zero at 1.39 eV, but with an ε₂ of 6.4 that is too damped to count as a plasmon. The lowest zero that is sharp, or has little loss, is the plasmon at 14.38 eV.", "Up to 8 eV, the mean ε₂ of the transitions between bands has a local peak of 11 at 4.9 eV. For light polarised in the direction in which the crystal conducts best, the ε₂ of the transitions between bands is already over 1 at 0.3 eV, the lowest energy that is looked at, so no onset is given. A clear window, in which it stays under 1 just above the plasmon, is looked for only where the plasmon lies under 5 eV.", "At 633 nm, depending on the polarisation, the reflectance runs from 21 to 30%, a contrast of 10 points by the unrounded values.", "Between 0.5 and 5 eV, a small sphere of it in water absorbs with its most prominent peak at 1.43 eV, where its cross-section for each volume is 27 μm² per μm³ and ε is −3.1 + 4.2i for the polarisation that absorbs most. By 5 eV that cross-section has risen further, to 41. The sphere's plasmon needs ε₁ near −3.5 and a small ε₂.", "From 5.17 eV to 5.39 eV, ε₁ is negative for one polarisation and positive for another, and that is the widest of several such stretches. But to count as hyperbolic it has to be larger in size than ε₂ in both, and no such range is 0.05 eV wide. Within that stretch it comes nearest at 5.28 eV, where ε is −0.42 + 9.4i perpendicular to the bc plane and 0.41 + 9.6i along b."]}, "run_times": {"this_property": ["r²SCAN+rVV10 single point with independent-particle optics (12 atoms, 192 k-points, 48-point k-mesh for the optics, 215 bands, k·p interpolation between the k-points): 57 s on 16 vCPUs (AMD EPYC)."]}}